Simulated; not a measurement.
{"formula": "KNbO3", "space_group": "Pm-3m", "property": "the elastic constants, and the bulk, shear and Young's moduli, in HSE06+D3", "method": {"name": "small strains in HSE06, starting from the crystal as relaxed in HSE06+D3", "program": "dft", "run_in": "HSE06+D3", "as_run": ["The DFT code strained the relaxed crystal in HSE06+D3. Its stresses are corrected for a coarse k-mesh by runs of r²SCAN+rVV10."], "in_general": "The crystal is relaxed in HSE06, with D3 dispersion if its ground state is in HSE06+D3 or has layers, chains or molecules, and strained slightly along each independent direction, in its magnetic order. Each cell's atoms are relaxed on a coarse k-mesh, and r²SCAN's change of stress on a fine one corrects for that, except in magnetic, correlated or nearly gapless insulators. The moduli are Hill's means at 0 K. The DFT code relaxes the crystal and each strained cell's atoms, and gives the stresses. Our own scripts combine them and fit the constants."}, "notes": ["The DFT code strained the relaxed crystal in HSE06+D3. Its stresses are corrected for a coarse k-mesh by runs of r²SCAN+rVV10."], "values": {"bulk_modulus_in_HSE06+D3_in_GPa": 212, "shear_modulus_in_HSE06+D3_in_GPa": 135, "Young's_modulus_in_HSE06+D3_in_GPa": 334}, "structure": {"cell": {"a": 3.954}, "sites": [["K", "1a", 0, 0, 0], ["Nb", "1b", 0.5, 0.5, 0.5], ["O", "3c", 0, 0.5, 0.5]], "relaxed_in": "HSE06+D3", "starting_structure": "a calculated one from the Materials Project"}, "notes_on_the_results": {"notes": ["Elastic constants in GPa (atoms relaxed under strains of about 1%): C₁₁ = 466, C₁₂ = 85.0, C₄₄ = 107.", "A polycrystal, by Hill's mean: bulk modulus 212 GPa, shear modulus 135 GPa, Young's modulus 334 GPa, Poisson's ratio 0.24.", "Held at the hybrid's lattice and not its own, and with its atoms relaxed, r²SCAN+rVV10 gives a bulk modulus of 223 GPa and a shear modulus of 134 GPa."]}, "run_times": {"this_calculation": ["r²SCAN+rVV10 relaxation in a fixed cell for the elastic constants, 3 runs (5 atoms, 500 k-points, 1 step): 4 to 16 s each on 4 vCPUs, summing to 31 s.", "HSE06+D3 relaxation in a fixed cell for the elastic constants, 2 runs (5 atoms, 5×5×5 k-mesh, 1 step): 7 to 11 s each on 16 vCPUs.", "r²SCAN+rVV10 single point for the elastic constants, 4 runs (5 atoms): from 3 s to 5 s (both of those: 5×5×5 k-mesh) on 4 vCPUs, summing to 16 s.", "Together these used 7.9 vCPU-minutes."]}}